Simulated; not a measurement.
{"formula": "HfP", "space_group": "P6_3/mmc", "property": "surface energy and work function", "of": {"face": "(1 0 -1 1)", "termination": "half a plane of P, with P at 0.26 Å and Hf at 0.87 Å beneath it as cut"}, "method": {"name": "r²SCAN on a slab", "program": "dft", "known_error": "In our r²SCAN tests, work functions were 0.2 eV too low on average and up to 0.7 (37 faces of 16 crystals), and five elements' mean surface energies within 21% of measurement; compounds' are untested."}, "notes": ["The surface stress is rough: in our test on one face of a metal, it went from 0.8 to 1.9 N/m with the mesh and the thickness.", "The cut leaves half of one plane on each side, and a face that ends in a whole plane can have very different values.", "The cut breaks 23.5 Hf–Hf (3.57 to 3.67 Å) and 19.3 Hf–P (2.56 to 2.68 Å) bonds per nm², for the two new faces together.", "The slab is bare and stoichiometric. A learned potential (PET-OMat) chose its cut and starting positions, from which r²SCAN relaxed it. A reconstruction may have been missed, and no other thickness was tried.", "The values leave out spin–orbit coupling."], "values": {"surface_energy_J_per_m2": 1.67, "work_function_eV": 4.46, "tensile_surface_stress_averaged_over_directions_N_per_m": 1.3, "outer_atoms_move_out_from_slab_middle_A": {"P": 0.07}}, "structure": {"cell": {"a": 3.665, "c": 12.348}, "sites": [["Hf", "4f", "1/3", "2/3", 0.6163], ["P", "2a", 0, 0, 0], ["P", "2c", "1/3", "2/3", 0.25]], "relaxed_in": "r²SCAN", "starting_structure": "a calculated one from the Materials Project", "slab": {"atoms": 64, "thickness_A": 12.3, "surface_cell": {"a": 7.33, "b": 12.88, "gamma": 81.8}}}, "ground_state": {"method": "r²SCAN", "program": "dft", "energy_above_hull_meV_per_atom": 0, "magnetic_order": "none"}, "notes_on_the_results": {"notes": ["Another cut of this face gives 1.66 J/m², as the mean of its two sides."]}, "run_times": {"this_property": ["The learned potential PET-OMat, first guess at the structure, which DFT may not use (8 atoms): 8 s on 4 vCPUs (AMD EPYC).", "The learned potential PET-OMat, screening and relaxations of candidate slabs, 3 runs (at most 112 atoms): from 19 s (1 face) to 2.5 min (13 faces) on 16 vCPUs, summing to 3.5 min.", "r²SCAN relaxation in a fixed cell, 4 runs (cell with vacuum): from 33 s (16 atoms, 60 k-points, 5 steps) to 2.7 min (32 atoms, 30 k-points, 7 steps) on 16 vCPUs (AMD EPYC), summing to 6.3 min.", "r²SCAN single point, 6 runs: from 29 s (16 atoms, 810 k-points) to 2.5 min (64 atoms, 40 k-points, cell with vacuum) on 16 vCPUs (AMD EPYC), summing to 7.6 min.", "r²SCAN single point, 2 runs (8 atoms): 75 s (1,575 k-points) and 2.2 min (1,650 k-points) on 4 vCPUs (AMD EPYC).", "Together these used 4.9 vCPU-hours.", "These runs were for 4 cuts of its faces together."]}}